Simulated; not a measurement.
{"formula": "C24H32Br2N4O6", "space_group": "P-1", "property": "spin–orbit splittings at the band edges", "method": {"name": "r²SCAN with spin–orbit coupling", "program": "dft", "known_error": "In our tests on 11 semiconductors with no atom heavier than tellurium, r²SCAN's split-off energies were typically 5% under the measured ones (in Carrier and Wei, arXiv:cond-mat/0403409), while its gaps are usually too narrow, and its spin splittings have had only one test against measurement (Sakano et al., arXiv:1205.3005)."}, "notes": ["The bands, and so the gap, were made self-consistent with spin–orbit coupling, with no atom moved.", "The crystal has an inversion, which with time reversal keeps every level twofold, so no band's spins are split.", "Coordinates of k are in the reciprocal axes of the conventional cell.", "The remaining notes are on the crystal's structure and ground state.", "In a crystal of molecules, the gap in r²SCAN+rVV10 was typically 35 to 45% narrower than by G₀W₀ in our tests."], "values": {"r²SCAN_gap_without_the_coupling_eV": 3.42, "r²SCAN_gap_with_the_coupling_eV": 3.42, "valence_top_at": "zone-boundary point k = (0.5, −0.5, 0)", "conduction_bottom_at": "zone-boundary point k = (0.5, −0.5, 0)", "valence_spin_splitting_meV": 0, "valence_spin_splitting_coefficient_α_eV_Å": 0, "conduction_spin_splitting_meV": 0, "conduction_spin_splitting_coefficient_α_eV_Å": 0}, "structure": {"cell": {"a": 5.247, "b": 8.42, "c": 14.782, "alpha": 100.27, "beta": 92.75, "gamma": 103.33}, "sites": [["C", "2i", 0.0038, 0.2998, 0.4446], ["C", "2i", 0.0467, 0.9199, 0.988], ["C", "2i", 0.0819, 0.864, 0.6232], ["C", "2i", 0.0947, 0.0209, 0.387], ["C", "2i", 0.1389, 0.494, 0.213], ["C", "2i", 0.1519, 0.7483, 0.306], ["C", "2i", 0.2412, 0.9038, 0.0634], ["C", "2i", 0.3463, 0.4728, 0.2668], ["C", "2i", 0.3449, 0.7482, 0.0432], ["C", "2i", 0.3637, 0.7357, 0.3636], ["C", "2i", 0.4414, 0.2495, 0.8846], ["C", "2i", 0.4612, 0.5958, 0.3429], ["H", "2i", 0.0072, 0.7204, 0.4848], ["H", "2i", 0.0449, 0.401, 0.1529], ["H", "2i", 0.1184, 0.1296, 0.7297], ["H", "2i", 0.0863, 0.8453, 0.6946], ["H", "2i", 0.1236, 0.1875, 0.024], ["H", "2i", 0.1241, 0.6188, 0.5666], ["H", "2i", 0.1366, 0.9175, 0.9223], ["H", "2i", 0.1512, 0.9085, 0.1288], ["H", "2i", 0.206, 0.3634, 0.4376], ["H", "2i", 0.1897, 0.6345, 0.0399], ["H", "2i", 0.1969, 0.3681, 0.8469], ["H", "2i", 0.2829, 0.928, 0.6138], ["H", "2i", 0.4082, 0.0124, 0.0749], ["H", "2i", 0.3757, 0.4175, 0.6137], ["H", "2i", 0.4243, 0.7326, 0.9757], ["H", "2i", 0.447, 0.8321, 0.423], ["O", "2i", 0.2723, 0.0497, 0.4485], ["O", "2i", 0.3359, 0.3788, 0.8999], ["O", "2i", 0.3704, 0.1358, 0.8175], ["N", "2i", 0.0336, 0.8797, 0.319], ["N", "2i", 0.0442, 0.6292, 0.232], ["Br", "2i", 0.4654, 0.2759, 0.2375]], "relaxed_in": "r²SCAN+rVV10", "starting_structure": "a measured one from the Crystallography Open Database"}, "ground_state": {"method": "r²SCAN+rVV10", "program": "dft", "energy_above_hull_meV_per_atom": 177, "magnetic_order": "none"}, "notes_on_the_results": {"notes": ["Without the coupling, neither edge is a threefold level that lies clear of the other bands, so no split-off energy is given.", "The remaining notes are on the crystal's structure and ground state.", "Its volume ends 6% smaller than in the measured structure from which it began. The calculation leaves out thermal and zero-point expansion."]}, "run_times": {"this_property": ["r²SCAN single point, 2 runs (68 atoms): 21 s (20 k-points) and 31 s (80 k-points) on 16 vCPUs (Intel Xeon).", "r²SCAN single point with band energies, 2 runs (68 atoms, 20 k-points): 8 s (bands at 7 k-points) and 30 s (bands at 53 k-points) on 16 vCPUs.", "r²SCAN+SOC single point with band energies (68 atoms, 20 k-points, with a search for the band edges over many further k-points): 32 s on 16 vCPUs (Intel Xeon).", "Together these used 33 vCPU-minutes."]}}